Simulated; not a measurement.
{"what": "Modifying a surface, as before an etch: added O, on bare InP(110)", "coverage": "12 O atoms in the cell, which is 8.2 per nm², or 2 for each (1×1) cell of the unreconstructed face", "series": "The coverage changes, through 1, 3, 6, 12, 18, 24 and 36 in the cell.", "method": "Plane-wave PAW DFT in our DFT code, with a smooth cutoff centred on 570 eV, a Γ-centred 3×3 mesh, a dipole correction, and Gaussian smearing of 0.02 eV, extrapolated to zero. Slabs and gases were relaxed in r²SCAN+rVV10. RPBE, rev-vdW-DF2 and HSE06 are single points on the r²SCAN+rVV10 structures and lattice, and of those only rev-vdW-DF2 has dispersion. The cell keeps the untreated lattice, so a modified layer can be strained. Energies have no zero-point, thermal or spin–orbit terms, and none is a barrier. Each slab's energy had a search for lower electronic states, spin-polarised ones included (a lighter one in HSE06). Each gas is the lowest of a few shapes, in each functional's own lowest spin, which needn't be the measured ground state.", "starting_surface": "In₃₀P₃₀, over 147.0 Å². The slab was cut from the bulk crystal, with 5 atomic layers and a bare, relaxed back. The lowest 2 are held.", "search": "Basin hopping with short anneals, on the learned potentials PET-MAD-XS and PET-MAD-S (1.6), which have no spin, tried 13,991 structures, with the added atoms on the surface, in its bonds and beneath it. From the lowest, 400 more were tried on another learned potential. In at least one round the lowest there didn't count, as part of its layer had come off or stood too high. The lowest structures on like materials, at a neighbouring coverage (after a further search) and with other added elements were also tried here, first on a learned potential. The surface's own atoms could move, but none was added or lost. A structure didn't count if a molecule had come off, if two like added atoms had bonded, if one lay among the held atoms, or if it stood over 6 Å above the starting top. DFT calculated 20 of them and relaxed 13, with PET-MAD-S choosing the optimiser's steps. The lowest in this cell needn't be the real surface's form, nor one that it can reach.", "known_errors": "This kind's check against measurements passed for structures, and missed for energies and levels. In r²SCAN+rVV10, 25 bond lengths of adatoms on metals, Si and Ge were off by a mean 1.3% (0.03 Å), and the commonest site was right in all 30 layers, though for I on Ni(100) the lowest structure was a rebuilt one, and not the measured overlayer. It overbound H, O, Cl and I on metals by a mean 12% of the bond to the free atom (0.41 eV in 14 cases, against a mark of 8%), and by 28% in the four with a halogen. On those 14, rev-vdW-DF2 erred by 12% and RPBE by 5%. They take the lowest calculated coverage, which can be below the measured one. In r²SCAN+rVV10, eight changes of a work function, ionisation energy or electron affinity were off by a mean 38% (0.51 eV, against a mark of 25%), and 11 of 12 measured signs were right. The largest error was 87% (2.6 eV), for O on diamond, where the search found a rebuilt layer that the real surface needn't have. No binding energy was checked on a semiconductor. Against nine measured enthalpies of reactions among main-group gases, the bare electronic energies were off by a mean 2% (0.16 eV) in r²SCAN+rVV10, 8% in RPBE, 5% in rev-vdW-DF2 and 2% in HSE06. Against four of tungsten's fluorides, which also lack spin–orbit coupling, r²SCAN+rVV10 overbound by a mean 7% (0.9 eV). Removal energies haven't been checked against measurements, and aren't etch rates. They can jump by several eV between coverages, with how well the hole heals. Of about 1,600 whose remaining atoms another calculation also reached, a fifth were over 10% lower with the rest in its lowest known form. RPBE's removal energies can be far below the others'. In one test each on Si, TiN and HfO₂, relaxing the slabs in RPBE at its own volume raised them by 1, 5 and 19% (up to 0.65 eV), which closed under a fifth of that difference. A second search, twice as hard and from another seed, ended over 0.05 eV a cell above or below the first in 3 of 78 plain overlayers, and in 33 of 76 rebuilt layers. Those 33 differed by a median 3% of the mean reaction energy (0.04 eV), and four by over 10%. On the same structures and one k-point, VASP differed from our DFT code by a mean 0.7% in both 173 reaction energies (0.01 eV) and 100 removal energies (0.03 eV). Lower structures can still have been missed. A rebuilt layer's shift of levels depends on the structure that its search ended in, which all the methods share. In 76 such layers a second search moved it by a mean 22% (0.24 eV) in r²SCAN+rVV10, and by up to 2 eV, with a change of sign. It moved 78 plain overlayers' shifts by a mean 4%, and seven of those by 0.05 to 0.5 eV.", "lowest_structure_in_r²SCAN+rVV10": "Back bonds broken in the cell: 14. Added atoms that lie beneath a neighbour: 6. Atoms other than H, N, O, S and halogens that lie over 1.2 Å from the starting places that they best match: 2 In (up to 4.3 Å; 2 lifted by over 1.5 Å, and at most 3.2) and 2 P (up to 3.0 Å). New bonds among the surface's own atoms: 2 In–In and 2 P–P.", "reaction_energies_eV (negative is downhill)": [{"reaction": "1/2 O₂(g) → O(surface)", "mean_from_the_starting_surface": {"r²SCAN+rVV10": -3.1, "RPBE": -2.65, "rev-vdW-DF2": -3.0, "HSE06": -2.95}, "methods_on_its_sign": "they agree", "mean_from_6_to_12_in_the_cell": {"r²SCAN+rVV10": -3.12, "RPBE": -2.72, "rev-vdW-DF2": -3.02, "HSE06": -3.0}}, {"reaction": "O(g) → O(surface)", "mean_from_the_starting_surface": {"r²SCAN+rVV10": -5.93, "RPBE": -5.54, "rev-vdW-DF2": -6.08, "HSE06": -5.66}, "methods_on_its_sign": "they agree"}, {"reaction": "H₂O(g) → O(surface) + H₂(g)", "mean_from_the_starting_surface": {"r²SCAN+rVV10": -0.62, "RPBE": -0.29, "rev-vdW-DF2": -0.57, "HSE06": -0.33}, "methods_on_its_sign": "they agree"}], "taking_off_an_atom": {"about": "The energy to take one atom of the surface into the gas, alone or with ligands from within 5 Å. PET-MAD-S ranked up to 12 unlike atoms that have enough within that reach, mostly with only their own and the nearest others, and DFT relaxed what the easiest of those left behind. That had no further search, so each value is an upper bound on its reaction's energy in this cell. A lone atom was taken from a modified site. Bonds and moves are net changes, since a like atom can drop into the hole. Only these products were tried.", "from_this_surface": [{"leaves_as": "In(g)", "its_unpaired_electrons_in_r²SCAN+rVV10": 1, "energy_eV": {"r²SCAN+rVV10": 4.48, "RPBE": 3.73, "rev-vdW-DF2": 4.27, "HSE06": 4.24}, "methods_on_the_sign": "they agree", "bonds_cut": {"In–O": 1}, "atoms_tried": 3, "largest_move_of_the_rest_Å": 1.4, "doubts": ["Some of these results are doubtful; see the notes after them."], "notes_on_the_results": {"doubts": ["In r²SCAN+rVV10 the program warned of: unconfirmed state.", "In RPBE the program warned of: unconfirmed state.", "In rev-vdW-DF2 the program warned of: unconfirmed state."]}}, {"leaves_as": "InO(g)", "its_unpaired_electrons_in_r²SCAN+rVV10": 1, "energy_eV": {"r²SCAN+rVV10": 6.61, "RPBE": 5.26, "rev-vdW-DF2": 6.04, "HSE06": 6.37}, "methods_on_the_sign": "they agree", "bonds_cut": {"P–O": 1}, "its_ligands": "It had 1 of its 1 ligand already.", "atoms_tried": 3, "largest_move_of_the_rest_Å": 0.67, "doubts": ["Some of these results are doubtful; see the notes after them."], "notes_on_the_results": {"doubts": ["In r²SCAN+rVV10 the program warned of: unconfirmed state.", "In RPBE the program warned of: unconfirmed state.", "In rev-vdW-DF2 the program warned of: unconfirmed state."]}}, {"leaves_as": "PO(g)", "its_unpaired_electrons_in_r²SCAN+rVV10": 1, "energy_eV": {"r²SCAN+rVV10": 5.02, "RPBE": 4.04, "rev-vdW-DF2": 4.35, "HSE06": 4.87}, "methods_on_the_sign": "they agree", "bonds_cut": {"In–P": 3, "In–O": 1, "P–O": 1}, "net_bonds_gained_by_the_rest": {"In–In": 1, "In–P": 1}, "its_ligands": "It had none of its 1 ligand, and took 1 from other atoms.", "atoms_tried": 3, "largest_move_of_the_rest_Å": 1.3}], "from_the_starting_surface": [{"leaves_as": "In(g)", "its_unpaired_electrons_in_r²SCAN+rVV10": 1, "energy_eV": {"r²SCAN+rVV10": 5.54, "RPBE": 4.17, "rev-vdW-DF2": 4.62, "HSE06": 5.3}, "methods_on_the_sign": "they agree", "bonds_cut": {"In–P": 3}, "net_bonds_gained_by_the_rest": {"P–P": 2, "In–P": -2}, "atoms_tried": 2, "largest_move_of_the_rest_Å": 1.55, "with_the_rest_in_its_lowest_known_form": {"about": "Another calculation reached a lower structure of the remaining atoms, by taking InO off the surface with added O (1 in the cell). Getting there from this one may take several hops, which weren't calculated.", "energy_eV": {"r²SCAN+rVV10": 5.02, "RPBE": 3.9, "rev-vdW-DF2": 4.41, "HSE06": 4.75}}}]}, "the_modified_layer": {"about": "All in r²SCAN+rVV10, as means over each group. For the surface's own atoms, two numbers are the values before and after the modification. Bonds are judged by distance. A back bond joins two of the starting surface's atoms, other than H and terminal groups, and counts as broken once it's 25% longer or another atom has gone into it. ICOHP (more negative for a stronger covalent bond, and not a bond energy) and the bond order ICOBI come from our DFT code's own, still provisional projection, and compare only between bonds of the same elements. Bader's charges are left out where their basins are in doubt. Löwdin's depend on the projection, and show only trends.", "added_atoms": [{"atoms": "4 O, bonded to 1 In and 1 P, with at least one of those over 0.6 Å above it", "height_over_those_Å": -0.08, "Bader_charge_e": -1.52, "Löwdin_charge_e": -0.77, "O–P": {"length_Å": 1.528, "range_Å": [1.49, 1.56], "ICOHP_eV": -11.43, "ICOBI": 0.96}, "O–In": {"length_Å": 2.226, "range_Å": [2.16, 2.29], "ICOHP_eV": -3.19, "ICOBI": 0.4}}, {"atoms": "4 O, bonded to 1 In and 1 P", "height_over_those_Å": 0.64, "Bader_charge_e": -1.52, "Löwdin_charge_e": -0.77, "O–In": {"length_Å": 2.231, "range_Å": [2.2, 2.26], "ICOHP_eV": -3.13, "ICOBI": 0.38}, "O–P": {"length_Å": 1.52, "ICOHP_eV": -11.72, "ICOBI": 1.0}}, {"atoms": "2 O, bonded to 1 P", "height_over_those_Å": 1.2, "Bader_charge_e": -1.54, "Löwdin_charge_e": -0.77, "O–P": {"length_Å": 1.484, "ICOHP_eV": -12.91, "ICOBI": 1.12}}, {"atoms": "2 O, bonded to 2 P, with at least one of those over 0.6 Å above it", "height_over_those_Å": -0.41, "Bader_charge_e": -1.62, "Löwdin_charge_e": -0.75, "O–P": {"length_Å": 1.621, "ICOHP_eV": -8.84, "ICOBI": 0.68}}], "lowest_and_highest_added_atom_over_the_starting_top_Å": [-0.75, 1.59], "mean_distance_to_the_nearest_like_added_atom_Å": {"O": 2.49}, "the_surface's_atoms": [{"atoms": "6 In, bonded to 1 O of the added atoms", "rise_Å": -0.07, "Bader_charge_e": [0.89, 1.09], "change_of_Löwdin_charge_e": 0.19, "back_bonds_an_atom": {"before": 3.3, "kept": 2.3, "broken": 1.0, "new": {"In": 0.3}}, "kept_back_bonds": {"to": "P", "length_Å": [2.535, 2.551], "ICOHP_eV": [-4.61, -4.62], "ICOBI": [0.826, 0.828]}}, {"atoms": "2 lifted In, bonded to 1 O of the added atoms", "rise_Å": 3.19, "Bader_charge_e": [0.87, 0.84], "change_of_Löwdin_charge_e": 0.08, "back_bonds_an_atom": {"before": 3.0, "kept": 0.0, "broken": 3.0}}, {"atoms": "2 P, bonded to 3 O of the added atoms", "rise_Å": -0.23, "Bader_charge_e": [-0.82, 3.09], "change_of_Löwdin_charge_e": 2.21, "back_bonds_an_atom": {"before": 3.0, "kept": 0.0, "broken": 3.0, "new": {"P": 1.0}}}, {"atoms": "2 P, bonded to 4 O of the added atoms", "rise_Å": 0.39, "Bader_charge_e": [-0.82, 3.86], "change_of_Löwdin_charge_e": 2.47, "back_bonds_an_atom": {"before": 3.0, "kept": 0.0, "broken": 3.0}}], "broken_back_bonds_in_the_cell": 14}, "levels_eV": {"about": "The edges are the highest filled and lowest empty levels on the mesh, from the vacuum over the top face. The whole slab's are often states of its untreated back, so the upper half's take only levels with a third or more of their weight above about the starting slab's middle, and can jump by 1 eV or more as a level crosses that share. They are a thin slab's, which may be surface states, and aren't the bulk's ionisation energy or electron affinity.", "edges": {"r²SCAN+rVV10": {"before": {"whole_slab": [-5.41, -4.01], "upper_half": [-5.41, -4.01]}, "after": {"whole_slab": [-5.53, -4.04], "upper_half": [-5.53, -3.99]}}, "HSE06": {"before": {"whole_slab": [-5.6, -3.83], "upper_half": [-5.6, -3.83]}, "after": {"whole_slab": [-5.71, -3.86], "upper_half": [-5.71, -3.82]}}}, "rise_of_the_vacuum_level_over_the_held_atoms'_potential": {"r²SCAN+rVV10": 0.17, "RPBE": 0.1, "rev-vdW-DF2": 0.1, "HSE06": 0.19}}, "other_structures": {"others_that_r²SCAN+rVV10_relaxed_to_within_0.01_to_0.2_eV_a_cell": 2}, "structure": {"about": "Relaxed in r²SCAN+rVV10, in Cartesian Å, and without its 36 deepest atoms.", "cell": [[12.486, 0.0, 0.0], [0.0, 11.772, 0.0], [0.0, 0.0, 28.0]], "added": ["O 10.80 1.82 12.37", "O 10.80 7.71 12.37", "O 12.25 10.09 11.54", "O 12.25 4.20 11.54", "O 9.63 11.53 11.43", "O 9.63 5.65 11.43", "O 1.76 11.50 10.79", "O 1.76 5.61 10.78", "O 11.89 0.59 10.45", "O 11.88 6.48 10.45", "O 9.72 7.64 10.03", "O 9.72 1.75 10.02"], "others": ["In 10.83 9.80 13.31", "In 10.83 3.92 13.31", "P 10.49 1.01 11.17", "P 10.49 6.89 11.17", "P 5.93 7.55 10.83", "P 5.93 1.67 10.83", "P 0.34 11.05 10.55", "P 0.34 5.16 10.55", "In 7.84 6.09 10.23", "In 7.84 0.20 10.23", "In 3.63 0.67 9.93", "In 3.63 6.56 9.93", "In 6.13 2.94 8.60", "In 6.13 8.83 8.60", "In 2.29 2.73 8.57", "In 2.29 8.62 8.57", "P 0.15 10.12 8.56", "P 0.15 4.23 8.56", "P 4.13 4.51 8.46", "P 4.13 10.40 8.46", "P 8.25 4.41 8.42", "P 8.25 10.30 8.42", "In 10.38 8.92 8.42", "In 10.38 3.04 8.42"]}, "run_times": ["r²SCAN+rVV10 relaxation of the starting surface in our DFT code, with other functionals' single points (60 atoms): 1,436 s on 16 vCPUs (AMD EPYC 9755).", "r²SCAN+rVV10 relaxations of a gas in our DFT code, with other functionals' single points, 7 runs (1 to 3 atoms): 29 to 1,389 s each on 8 vCPUs (AMD EPYC, Intel Xeon).", "relaxations with the treatment undone, on the learned potential PET-MAD-S (1.6): 32 s on 16 vCPUs (AMD EPYC).", "r²SCAN+rVV10 relaxations of the surfaces that products leave behind, in our DFT code, with other functionals' single points, 2 runs (59 to 71 atoms): 3,367 to 13,520 s each on 16 vCPUs (AMD EPYC, Intel Xeon).", "HSE06 single points in our DFT code, from r²SCAN+rVV10's states (59 atoms): 3,872 s on 32 vCPUs (AMD EPYC 9755).", "basin hopping on the learned potentials PET-MAD-XS and PET-MAD-S (1.6), 3 runs (72 atoms): 1,462 to 3,182 s each on 16 vCPUs (AMD EPYC, Intel Xeon).", "random changes to structures, with no calculation, 2 runs: 5 to 6 s each on 4 vCPUs (AMD EPYC, Intel Xeon).", "relaxations with a learned potential, and not DFT, 6 runs (72 atoms): 1 to 45 s each on one shared H100.", "r²SCAN+rVV10 relaxations of a coverage's candidates in our DFT code, with other functionals' single points (72 atoms): 4,681 s on 16 vCPUs (AMD EPYC).", "r²SCAN+rVV10 relaxations of the surfaces that products leave behind, in our DFT code, with other functionals' single points (71 atoms): 4,932 s on 32 vCPUs (Intel Xeon 6975P-C).", "HSE06 single points in our DFT code, from r²SCAN+rVV10's states (72 atoms): 214 s on one H100."]}